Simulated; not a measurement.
{"formula": "K2AsBr5", "space_group": "I4mm", "property": "refractive index and optical absorption", "method": {"name": "r²SCAN+rVV10 by independent particles, moved to HSE06's gap, without excitons, local fields, phonons or spin–orbit coupling", "program": "dft", "known_error": "In our tests on 54 crystals with direct gaps over 1.2 eV, it missed the refractive index measured below the gap by 3% on average, while Abbe numbers were about a quarter too high, and absorption near the edge was often only half the measured."}, "notes": ["The onsets share the error of HSE06's gap. In our tests on 150 semiconductors to which it gave 1 to 4 eV, HSE06 missed the measured gap by 0.3 eV on average, and was up to about 1 eV too narrow in ionic ones.", "Coordinates of k are in the reciprocal axes of the conventional cell.", "The remaining notes are on the crystal's structure and ground state.", "The gap of a halide in r²SCAN+rVV10 is typically 25 to 35% too narrow, by our tests."], "caution": "Some of these results are doubtful; see the notes after them.", "values": {"refractive_index_at_long_wavelengths": 1.98, "electronic_permittivity": 3.94, "refractive_index_at_589_nm": 2.09, "refractive_index_at_589_nm_by_polarisation": {"across c": 2.19, "along c": 1.87}, "birefringence_at_long_wavelengths": 0.243, "birefringence_at_589_nm": 0.314, "abbe_number": 12, "onset_of_direct_absorption_at_1_per_μm_eV": 3.6, "onset_above_band_gap_eV": 0.26, "onset_of_direct_absorption_at_10_per_μm_eV": 3.65, "direct_absorption_at_589_nm_per_μm": 0, "efficiency_of_an_ideal_solar_cell_0.5_μm_thick_by_direct_absorption_percent": 0.8}, "structure": {"cell": {"a": 7.727, "c": 8.963}, "sites": [["K", "4b", 0, 0.5, 0], ["As", "2a", 0, 0, 0.2444], ["Br", "2a", 0, 0, 0.9842], ["Br", "8c", 0.2425, 0.2425, 0.2503]], "relaxed_in": "r²SCAN+rVV10", "starting_structure": "a calculated one from the Alexandria database"}, "ground_state": {"method": "r²SCAN+rVV10", "program": "dft", "energy_above_hull_meV_per_atom": 35, "magnetic_order": "none"}, "notes_on_the_results": {"notes": ["Every transition is moved up by 0.60 eV, which makes the least direct gap 3.60 eV, as in HSE06. The band gap in HSE06 is 3.34 eV, and without phonons nothing is absorbed between the two.", "The transition across r²SCAN+rVV10's least direct gap, at the zone-boundary point k = (0.5, 0, 0.5), is allowed: its Kane energy 2|p|²/m is 1.89 eV, as a mean over polarisations (2.8 across c and 0.00 along c).", "The polarisations' onsets lie close together: their spread, from where one reaches 1 per μm to where all do, is 0.07 eV.", "Up to 11 eV, the mean ε₂, smoothed by 0.1 eV, has peaks of 3.7 at 3.9 eV, 7.1 at 4.8 eV and 4.8 at 9.1 eV.", "Spin–orbit coupling, which is left out, narrows the band gap by 0.06 eV, and may move the onsets by as much."]}, "run_times": {"this_property": ["HSE06 single point with band energies (8 atoms, 45 k-points, bands at 4 k-points): 20 s on 16 vCPUs (Intel Xeon).", "r²SCAN+rVV10 single point with independent-particle optics (8 atoms, 4×4×4 k-mesh, 81 bands, k·p interpolation between the k-points): 27 s on 4 vCPUs (AMD EPYC).", "r²SCAN+rVV10 single point with independent-particle optics (8 atoms, 4×4×4 k-mesh, 1 k-point for the optics, 20 empty bands): 16 s on 4 vCPUs (AMD EPYC).", "Together these used 8.2 vCPU-minutes."]}}